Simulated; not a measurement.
{"formula": "CaAgZn2F8", "space_group": "I-4m2", "property": "refractive index and optical absorption", "method": {"name": "r²SCAN by independent particles, moved to HSE06's gap, without excitons, local fields, phonons or spin–orbit coupling", "program": "dft", "known_error": "We have no test on magnets, and in our tests on 54 other crystals with direct gaps over 1.2 eV, it missed the refractive index measured below the gap by 3% on average."}, "notes": ["The onsets share the error of HSE06's gap. We have no test on such magnets, and in our tests on 44 magnetic insulators of 3d metals HSE06 missed the measured gap by 0.7 eV on average.", "The remaining notes are on the crystal's structure and ground state.", "r²SCAN can choose the wrong magnetic order, or give one to a crystal that really has none."], "caution": "Some of these results are doubtful; see the notes after them.", "structure": {"cell": {"a": 7.02, "c": 6.968}, "sites": [["Ag", "2a", 0, 0, 0], ["Ca", "2c", 0, 0.5, 0.25], ["Zn", "2b", 0, 0, 0.5], ["Zn", "2d", 0, 0.5, 0.75], ["F", "8i", 0.1926, 0, 0.687], ["F", "8i", 0.3085, 0, 0.0552]], "relaxed_in": "r²SCAN", "starting_structure": "a calculated one from the Alexandria database"}, "values": {"refractive_index_at_long_wavelengths": 1.63, "electronic_permittivity": 2.66, "refractive_index_at_589_nm": 1.75, "refractive_index_at_589_nm_by_polarisation": {"across c": 1.83, "along c": 1.58}, "birefringence_at_long_wavelengths": 0.159, "birefringence_at_589_nm": 0.255, "abbe_number": null, "onset_of_direct_absorption_at_1_per_μm_eV": 2.63, "onset_above_band_gap_eV": 0.07, "onset_of_direct_absorption_at_10_per_μm_eV": 2.66, "direct_absorption_at_589_nm_per_μm": 0, "efficiency_of_an_ideal_solar_cell_0.5_μm_thick_by_direct_absorption_percent": 8.1}, "ground_state": {"method": "r²SCAN", "program": "dft", "energy_above_hull_meV_per_atom": 127, "magnetic_order": "antiferromagnetic"}, "notes_on_the_results": {"notes": ["Every transition is moved up by 1.79 eV, which makes the least direct gap 2.63 eV, as in HSE06. The band gap in HSE06 is 2.57 eV, and without phonons nothing is absorbed between the two.", "The transition across r²SCAN's least direct gap is forbidden or nearly so: its Kane energy 2|p|²/m is under 0.01 eV. No transition at that point up to 3.0 eV higher has a mean Kane energy of 1 eV. But absorption is strong just above that gap, so the transition across the least direct gap doesn't describe the edge.", "Up to 10 eV, the mean ε₂, smoothed by 0.1 eV, has peaks of 4.1 at 3.1 eV, 1.3 at 4.4 eV, 0.66 at 5.1 eV and 0.60 at 7.7 eV.", "The mean index rises by 0.2580 from 656 to 486 nm, for an Abbe number of 2.9, which doesn't count, since the crystal absorbs at or near those wavelengths.", "Sunlight (AM1.5G) offers 5.4 mA/cm² above the band gap of 2.57 eV, of which a film 500 nm thick on a mirror, with no reflection at its front, absorbs 3.9 by direct transitions. With only the radiative loss of a perfect absorber with that gap, a film's efficiency would be 8.1%. That is as uncertain as the absorption near the edge.", "The shift exceeds the gap that it corrects, so the strength of the absorption near the edge is uncertain. Where that absorption is strong, the index is uncertain too, even at long wavelengths. In a magnet one shift for all transitions is crude, and those within an ion's own shell, which colour many such crystals, are missing.", "The order of its spins splits polarisations that the given structure makes alike, so the spread of the onsets is unsure, and the birefringence may owe something to that order.", "The remaining notes are on the crystal's structure and ground state.", "Without a U, the gap in r²SCAN of a compound with moments on an open d shell can be several times too narrow."]}, "run_times": {"this_property": ["HSE06 single point with band energies (24 atoms, 32 k-points, bands at 2 k-points, spin-polarised): 57 s on 16 vCPUs (AMD EPYC).", "r²SCAN single point with independent-particle optics (24 atoms, 128 k-points, 32-point k-mesh for the optics, 192 bands, k·p interpolation between the k-points, spin-polarised): 73 s on 16 vCPUs (AMD EPYC).", "r²SCAN single point with independent-particle optics (24 atoms, 128 k-points, 1 k-point for the optics, 42 empty bands, spin-polarised): 84 s on 16 vCPUs (AMD EPYC).", "Together these used 57 vCPU-minutes."]}}